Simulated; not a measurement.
{"formula": "HfZr2NiAu2Al3", "space_group": "Amm2", "property": "orbital make-up of the electronic states", "method": {"name": "r²SCAN, with Löwdin's projections of the states", "program": "our DFT code", "known_error": "In our tests on 61 crystals, our DFT code and VASP agreed within 0.05 eV on a centre and 1 point on a share nine times in ten, but another choice of orbitals often changes a share by 10 to 60% of itself, and typically moves a centre by 0.1 eV, or by 0.3 for an early metal's d and 0.7 for a metal's p."}, "notes": ["Our DFT code projects the states on free atoms' orbitals, made orthogonal by Löwdin's method, and our own script averages over energy, so counts and shares are approximate.", "A shell's centre is the mean energy of the middle 80% of its filled states, over all its element's atoms, and its marks are the means around their 10% and 90% points. Its count includes its share of the bonds, so a formally empty shell has one too.", "Energies are from the Fermi level, and states are counted down to −12 eV, or −17 for Hf 5d, Zr 4d and Al 3p. A shell may have gaps between its marks, so its centre is a mean and needn't be a level. Weight in a distant band can pull a mark far out, and the centre too.", "Densities of states are of both spins, and are converged to about 5%, except beside narrow peaks and in dips. Those at the Fermi level are averaged over about 0.1 eV, so beside a steep edge they take in its tail.", "The rest of the states lies in shells that aren't named, such as most elements' outer s, or in no orbital, as between the atoms. Most metals' empty p shells aren't projected on, so their neighbours' counts and shares take in part of that weight.", "These states are calculated without spin–orbit coupling, which would split Au 5d and Hf 5d."], "structure": {"cell": {"a": 4.029, "b": 11.584, "c": 6.756}, "sites": [["Hf", "2a", 0, 0, 0], ["Zr", "4d", 0, 0.2004, 0.4016], ["Ni", "2a", 0, 0, 0.6068], ["Au", "4e", 0.5, 0.1646, 0.1008], ["Al", "2b", 0.5, 0, 0.3669], ["Al", "4e", 0.5, 0.1187, 0.7199]], "relaxed_in": "r²SCAN", "starting_structure": "a calculated one from the Open Quantum Materials Database"}, "values": {"filled_shells": {"Hf 5d": {"electrons_per_atom": 3.0, "centre_eV": -2.53, "lower_mark_eV": -6.4, "upper_mark_eV": -0.4}, "Zr 4d": {"electrons_per_atom": 3.1, "centre_eV": -2.26, "lower_mark_eV": -6.2, "upper_mark_eV": -0.4}, "Ni 3d": {"electrons_per_atom": 8.8, "centre_eV": -2.56, "lower_mark_eV": -3.4, "upper_mark_eV": -1.4}, "Au 5d": {"electrons_per_atom": 9.4, "centre_eV": -5.83, "lower_mark_eV": -6.6, "upper_mark_eV": -4.5}, "Al 3p": {"electrons_per_atom": 2.5, "centre_eV": -3.31, "lower_mark_eV": -7.0, "upper_mark_eV": -0.7}}, "states_at_the_fermi_level_per_eV_per_atom": 0.35, "mean_states_per_eV_per_atom_in_ranges_from_the_fermi_level": {"−1.5 to 0 eV": 0.66, "−0.3 to 0 eV": 0.39, "0 to 0.3 eV": 0.33, "0 to 1.5 eV": 0.55}, "shares_at_the_fermi_level_percent": {"Zr 4d": 40, "Al 3p": 21, "Hf 5d": 18, "Au 5d": 6, "Ni 3d": 6, "the rest": 10}, "states_at_the_fermi_level_per_eV_per_atom_of_its_element": {"Hf 5d": 0.55, "Zr 4d": 0.62, "Ni 3d": 0.17, "Au 5d": 0.087, "Al 3p": 0.22}}, "ground_state": {"method": "r²SCAN", "program": "our DFT code", "energy_above_hull_meV_per_atom": 0, "magnetic_order": "none"}, "notes_on_the_results": {"notes": ["Within 1.5 eV of the Fermi level the density of states, per eV and atom and averaged over about 0.1 eV, is highest (1.05) at +0.85 eV. It stays above half of that from +0.58 to +1.13 eV. Within 1.5 eV of the Fermi level it is lowest (0.29) at +0.35 eV."]}, "run_times": {"this_property": ["Our DFT code, r²SCAN single point with density of states (9 atoms, 324 k-points, 1,936-point k-mesh for the density of states): 31 s on 16 vCPUs (AMD EPYC)."]}}